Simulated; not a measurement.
{"reaction": "Ga(OtBu)3 + H2S → Ga(OtBu)2(SH) + tBuOH", "what": "Exchange of OtBu in tris(tert-butoxo)gallium with H2S, in the gas", "ligands": {"OtBu": "tert-butoxo", "SH": "sulfanyl"}, "about": "Each species is calculated as one uncharged molecule in vacuum, in its lowest form found, whatever its form in a real solid, liquid or vapour. Molecules are chosen to fill series, and some have never been made.", "series": ["Exchange of OtBu in M(OtBu)3 with H2S, in the gas", "Exchange of X in GaX3 with H2S, in the gas", "Exchange of OtBu in Ga(OtBu)3 with a co-reactant, in the gas"], "method": {"program": "The DFT code, in Gaussian basis sets, with all electrons and scalar relativity (X2C).", "structures": "Shapes, conformers and spins were searched with the learned potential OrbMol-v2. The lowest few of each spin were then relaxed in PBE0-D3(BJ), which also gave the harmonic vibrations. That used x2c-TZVPPall on C and H, and the energies' basis on other atoms.", "energies": "Single points on those structures, each with a search for lower electronic states, in x2c-TZVPPall (quadruple zeta from K on) with added diffuse functions, and with no counterpoise correction. Open shells are unrestricted, and so is a singlet where that lowers it. Each species has the spin that is lowest in ωB97M-V, which is the main method. ωB97M(2) is a double hybrid.", "CCSD(T)": "On restricted Hartree–Fock orbitals, in x2c-TZVPPall, plus MP2's change on going to x2c-QZVPPall with added diffuse functions. Hf to Hg instead have cc-pwCVTZ-PP and cc-pwCVQZ-PP, with core potentials. The valence is correlated, with any shells just under it, and the rest is frozen. It isn't extrapolated to a complete basis.", "thermal_terms": "An ideal gas at 1 bar, of rigid rotors with PBE0-D3(BJ)'s unscaled harmonic vibrations. The entropy of modes under about 100 cm⁻¹ is damped by Grimme's formula. Only one conformer counts, so entropies and free energies of floppy molecules are rough. All the methods share these terms, and the spin–orbit shift.", "charges_and_bond_orders": "Intrinsic charges and spin populations come from the DFT code's own form of intrinsic atomic orbitals, and bond orders are Wiberg–Mayer indices in similar orbitals.", "spin_orbit_coupling": "Only degenerate radicals' first-order lowering is counted, from their PBE0 orbitals, or for a free atom from the DFT code's built-in PBE atom."}, "check_against_measurements": "This reaction counts as unchecked, as the check had too few cases like it. On 30 measured exchange enthalpies (nearly all the mean, per ligand, of replacing all of a centre's halides, methyls or hydrides with HF or water), ωB97M-V is off by a mean of 5 kJ/mol (11%), and passes the marks that were set beforehand.", "check_of_the_search": "Of 139 random reactions that were searched again, with 2.5 times the effort and other random starts, 0 of 263 species and 2 of 32 saddles came out over 4 kJ/mol lower. The largest fall in a barrier was 41 kJ/mol (13%). The reaction enthalpies moved by a mean of 0.1 kJ/mol (0.04%). That leaves out 1 whose repeat hadn't ended.", "products_less_reactants": {"enthalpy_at_298_K_kJ_per_mol": {"ωB97M-V": -24.3, "PBE0-D3(BJ)": -33.0, "r²SCAN-D4": -25.9, "ωB97M(2)": -22.5, "CCSD(T)": -21.1}, "agreement": "The 5 values agree on its sign. They span 12 kJ/mol, or 49% of ωB97M-V's.", "its_parts_kJ_per_mol": {"ωB97M-V electronic energy": -32.2, "spin–orbit shift": 0.0, "PBE0-D3(BJ) zero-point energy": 10.6, "heating to 298 K": -2.8}, "PBE0-D3(BJ)_entropy_at_298_K_J_per_mol_K": 43, "ωB97M-V_Gibbs_energy_at_1_bar_kJ_per_mol": {"298 K": -37, "500 K": -48, "700 K": -59}, "D3(BJ)_dispersion's_part_of_PBE0's_value_kJ_per_mol": 6.5}, "barrier": {"path": "One step, in the reactant's spin, in which one molecule of the co-reactant binds to the centre, and passes a hydrogen to the leaving ligand's donor atom. No other mechanism was searched, and one may be faster. Any complex of the two reactants isn't calculated here. Where a Lewis acid meets a base such as NH3 or H2O, the barrier from their complex can be higher by 100 kJ/mol or more.", "search": "It's the lowest found in 48 tries with the learned potential OrbMol-v2, refined in PBE0-D3(BJ). Only the potential's own saddle, which lies close by, was followed downhill to both sides.", "check_against_measurements": "This kind of step is unchecked, as the check had no such case. A check on 9 measured activation energies (of β-hydride elimination from alkyls of B, Al and Ga, and of the decay of SiH4, Si2H6 and GeH4) missed its marks, as only 5 gave a saddle in PBE0. With ωB97M-V added for such saddles, 9 of the same cases give one, and ωB97M-V is off by a mean of 10 kJ/mol (6.3%), and most on Si2H6, whose saddle lies under its products. Its changes between like molecules are 83% off, and too few are clear for a verdict.", "notes": ["The saddle lies below the separate reactants, which first bind to each other."], "from_the_separate_reactants_to_the_saddle_without_tunnelling": {"enthalpy_at_298_K_kJ_per_mol": {"ωB97M-V": -19.6, "PBE0-D3(BJ)": -32.7, "r²SCAN-D4": -35.2, "ωB97M(2)": -17.4}, "agreement": "The 4 values agree on its sign. They span 18 kJ/mol, or 91% of ωB97M-V's.", "its_parts_kJ_per_mol": {"ωB97M-V electronic energy": -17.3, "spin–orbit shift": 0.0, "PBE0-D3(BJ) zero-point energy": 1.9, "heating to 298 K": -4.2}, "PBE0-D3(BJ)_entropy_at_298_K_J_per_mol_K": -154, "ωB97M-V_Gibbs_energy_at_1_bar_kJ_per_mol": {"298 K": 26, "500 K": 58, "700 K": 90}, "D3(BJ)_dispersion's_part_of_PBE0's_value_kJ_per_mol": -20.6}, "saddle_in_PBE0-D3(BJ)": {"imaginary_wavenumber_cm⁻¹": 522, "breaking": [{"bond": "S–H", "length_Å": 1.483, "order": 0.67}, {"bond": "Ga–O", "length_Å": 1.872, "order": 0.6}], "forming": [{"bond": "O–H", "length_Å": 1.465, "order": 0.23}, {"bond": "Ga–S", "length_Å": 2.492, "order": 0.48}], "moving_hydrogen's_intrinsic_charge_e": 0.22, "centre's_intrinsic_charge_e": 1.05, "atoms_Å": "Ga 0.000 0.000 0.000; C 0.810 2.386 -1.988; C 1.015 0.953 -2.464; C -0.169 0.502 -3.311; C 2.308 0.839 -3.256; O 1.165 0.083 -1.348; H 1.643 2.695 -1.353; H -0.120 2.472 -1.419; H 0.749 3.076 -2.833; H -0.025 -0.532 -3.632; H -0.276 1.126 -4.200; H -1.094 0.566 -2.734; H 2.278 1.468 -4.147; H 3.155 1.146 -2.640; H 2.466 -0.195 -3.566; C -2.397 0.663 2.104; C -2.750 0.474 0.634; C -3.791 1.499 0.210; C -3.271 -0.938 0.399; O -1.619 0.710 -0.191; H -3.285 0.570 2.734; H -1.964 1.652 2.266; H -1.682 -0.097 2.431; H -3.407 2.509 0.365; H -4.713 1.383 0.781; H -4.020 1.380 -0.850; H -4.189 -1.118 0.963; H -2.528 -1.672 0.716; H -3.481 -1.087 -0.661; C 0.372 -3.840 1.617; C 0.683 -2.821 0.533; C -0.051 -3.165 -0.754; C 2.182 -2.734 0.283; O 0.210 -1.559 1.015; H 0.714 -4.834 1.324; H 0.869 -3.565 2.549; H -0.703 -3.880 1.800; H -1.129 -3.190 -0.587; H 0.261 -4.143 -1.124; H 0.172 -2.427 -1.529; H 2.572 -3.689 -0.073; H 2.396 -1.970 -0.467; H 2.707 -2.480 1.207; S 1.215 0.821 2.015; H 0.939 -0.631 1.882; H 2.377 0.714 1.348"}}, "rates": {"method": "Transition-state theory for this one path, with no tunnelling or recrossing, for a free precursor molecule in 100 Pa of the co-reactant. It's capped where the step or its reverse would outrun the collisions of hard spheres 5 Å across. Where the two bind by over about 90 kJ/mol, most of the precursor can be held as their complex, and reacts more slowly than this. It's the forward rate alone, in the high-pressure limit, so a small molecule at a reactor's pressure can be far slower, and a surface far faster. The rates aren't checked against measurements, and an error of 10 kJ/mol changes one 8-fold at 300 °C. The methods share their entropies, whose error can be tenfold too, and isn't in the spread.", "200 °C": {"log10_of_the_rate_per_s": {"ωB97M-V": 4.0, "PBE0-D3(BJ)": 5.5, "r²SCAN-D4": 5.8, "ωB97M(2)": 3.8}, "spread_across_methods_in_powers_of_ten": 2.0, "in_ωB97M-V": {"set_by": "the saddle", "ΔH_kJ_per_mol": -19, "log10_of_the_prefactor_of_exp(−ΔH/RT)_per_s": 1.9}}, "300 °C": {"log10_of_the_rate_per_s": {"ωB97M-V": 3.7, "PBE0-D3(BJ)": 4.9, "r²SCAN-D4": 5.1, "ωB97M(2)": 3.5}, "spread_across_methods_in_powers_of_ten": 1.6, "in_ωB97M-V": {"set_by": "the saddle", "ΔH_kJ_per_mol": -18, "log10_of_the_prefactor_of_exp(−ΔH/RT)_per_s": 2.1}}, "400 °C": {"log10_of_the_rate_per_s": {"ωB97M-V": 3.5, "PBE0-D3(BJ)": 4.5, "r²SCAN-D4": 4.7, "ωB97M(2)": 3.3}, "spread_across_methods_in_powers_of_ten": 1.4, "in_ωB97M-V": {"set_by": "the saddle", "ΔH_kJ_per_mol": -17, "log10_of_the_prefactor_of_exp(−ΔH/RT)_per_s": 2.2}}}, "species": [{"species": "Ga(OtBu)3", "name": "tris(tert-butoxo)gallium", "formula": "C12H27GaO3", "spin": "singlet", "starts_relaxed": {"by the learned potential": 48, "by DFT, until clearly higher": 1}, "in_PBE0-D3(BJ)": {"bonds_to_the_centre": [{"ligand": "OtBu", "count": 3, "distances_Å": {"Ga–O": 1.768}, "bond_order": 0.86, "relaxed_force_constant_N_per_m": 371, "ligand's_intrinsic_charge_e": -0.39}], "angles_degrees": {"O–Ga–O": [120]}, "centre's_charge_e": {"intrinsic": 1.17, "Bader": 1.86}, "dipole_moment_D": 0.02, "highest_filled_level_eV": -7.66, "orbital_gap_eV": 7.11, "zero_point_energy_kJ_per_mol": 991.3, "entropy_at_298_K_J_per_mol_K": 621, "strongest_harmonic_infrared_bands_[cm⁻¹,km/mol]": [[994, 539], [1217, 428], [1390, 130], [3124, 116], [3135, 246]], "atoms_Å": "Ga 0.000 0.000 0.000; C 1.385 2.645 -1.368; C 1.272 1.339 -2.142; C 0.012 1.332 -2.997; C 2.503 1.123 -3.006; O 1.245 0.238 -1.232; H 2.273 2.629 -0.734; H 0.503 2.796 -0.740; H 1.464 3.497 -2.047; H -0.079 0.380 -3.522; H 0.039 2.132 -3.739; H -0.874 1.480 -2.374; H 2.609 1.924 -3.741; H 3.400 1.101 -2.385; H 2.429 0.172 -3.536; C -1.796 1.069 2.535; C -2.369 1.060 1.125; C -3.250 2.279 0.900; C -3.155 -0.219 0.875; O -1.312 1.173 0.171; H -2.593 1.041 3.281; H -1.208 1.974 2.695; H -1.156 0.197 2.693; H -2.673 3.193 1.053; H -4.095 2.281 1.591; H -3.634 2.282 -0.121; H -4.005 -0.296 1.556; H -2.520 -1.095 1.028; H -3.534 -0.231 -0.149; C 0.732 -3.416 2.089; C 1.083 -2.414 1.000; C 1.063 -3.084 -0.367; C 2.444 -1.789 1.269; O 0.068 -1.412 1.063; H 1.460 -4.229 2.118; H 0.720 -2.924 3.063; H -0.257 -3.840 1.906; H 0.073 -3.501 -0.565; H 1.793 -3.894 -0.416; H 1.307 -2.361 -1.150; H 3.228 -2.549 1.283; H 2.692 -1.063 0.491; H 2.439 -1.284 2.237"}}, {"species": "H2S", "name": "hydrogen sulfide", "formula": "H2S", "smiles": "S", "spin": "singlet"}, {"species": "Ga(OtBu)2(SH)", "name": "bis(tert-butoxo)(sulfanyl)gallium", "formula": "C8H19GaO2S", "spin": "singlet", "starts_relaxed": {"by the learned potential": 40, "by DFT, until clearly higher": 2}, "in_PBE0-D3(BJ)": {"bonds_to_the_centre": [{"ligand": "OtBu", "count": 2, "distances_Å": {"Ga–O": 1.77}, "bond_order": 0.84, "relaxed_force_constant_N_per_m": 365, "ligand's_intrinsic_charge_e": -0.4}, {"ligand": "SH", "count": 1, "distances_Å": {"Ga–S": 2.181}, "bond_order": 1.06, "relaxed_force_constant_N_per_m": 222, "ligand's_intrinsic_charge_e": -0.19}], "angles_degrees": {"O–Ga–O": [119], "O–Ga–S": [115, 126]}, "centre's_charge_e": {"intrinsic": 0.97, "Bader": 1.68}, "dipole_moment_D": 1.09, "highest_filled_level_eV": -7.55, "orbital_gap_eV": 6.8, "zero_point_energy_kJ_per_mol": 685.5, "entropy_at_298_K_J_per_mol_K": 546, "strongest_harmonic_infrared_bands_[cm⁻¹,km/mol]": [[998, 360], [1216, 219], [1226, 76], [1390, 89], [3136, 160]], "atoms_Å": "Ga 0.000 0.000 0.000; C -1.287 -2.712 1.439; C 0.072 -2.169 1.857; C -0.057 -1.269 3.077; C 1.029 -3.315 2.148; O 0.660 -1.446 0.779; H -1.186 -3.330 0.546; H -1.726 -3.321 2.232; H -1.986 -1.900 1.220; H -0.450 -1.822 3.933; H 0.919 -0.863 3.348; H -0.736 -0.435 2.881; H 0.660 -3.932 2.969; H 1.142 -3.943 1.263; H 2.011 -2.925 2.419; C 3.209 0.323 -0.685; C 2.175 0.279 -1.801; C 2.030 -1.136 -2.341; C 2.556 1.238 -2.917; O 0.916 0.744 -1.313; H 3.282 1.335 -0.281; H 2.932 -0.361 0.121; H 4.194 0.029 -1.053; H 1.749 -1.824 -1.540; H 2.969 -1.488 -2.773; H 1.263 -1.164 -3.118; H 1.797 1.224 -3.701; H 3.516 0.961 -3.357; H 2.630 2.256 -2.530; S -1.879 0.986 0.503; H -1.687 1.921 -0.445"}}, {"species": "tBuOH", "name": "tert-butanol", "formula": "C4H10O", "smiles": "CC(C)(C)O", "spin": "singlet"}], "run_times": ["search over shapes, conformers and spins, with the learned potential OrbMol-v2, 4 runs (3 to 43 atoms): 17 to 667 s each on 4 vCPUs (AMD EPYC).", "PBE0-D3(BJ) relaxations and vibrations, in the DFT code, 2 runs (31 to 43 atoms): 319 to 432 s each on 16 vCPUs (AMD EPYC).", "single points in four functionals, with PBE0's charges and bond orders, in the DFT code, 3 runs (31 to 46 atoms): 164 to 434 s each on 16 vCPUs (AMD EPYC).", "PBE0-D3(BJ) relaxations and vibrations, in the DFT code, 2 runs (3 to 15 atoms): 8 to 30 s each on 4 vCPUs (AMD EPYC).", "single points in four functionals, with PBE0's charges and bond orders, in the DFT code, 2 runs (3 to 15 atoms): 10 to 38 s each on 4 vCPUs (AMD EPYC).", "CCSD(T) in a triple-zeta basis, and MP2 in a quadruple-zeta one, in the DFT code, 2 runs (31 to 43 atoms): 53 to 164 s each on one H200.", "CCSD(T) in a triple-zeta basis, and MP2 in a quadruple-zeta one, in the DFT code (3 atoms): 7 s on 4 vCPUs (AMD EPYC).", "CCSD(T) in a triple-zeta basis, and MP2 in a quadruple-zeta one, in the DFT code (15 atoms): 28 s on 16 vCPUs (AMD EPYC).", "search for the saddle point, with the learned potential OrbMol-v2 (46 atoms): 1,133 s on 4 vCPUs (Intel Xeon).", "PBE0-D3(BJ) saddle search and vibrations, in the DFT code (46 atoms): 509 s on 16 vCPUs (AMD EPYC)."]}